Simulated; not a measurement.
{"formula": "K2NaP", "space_group": "P6_3/mmc", "property": "orbital make-up of the electronic states", "method": {"name": "r²SCAN+rVV10, with Löwdin's projections of the states", "program": "our DFT code", "known_error": "In our tests on 61 crystals, our DFT code and VASP agreed within 0.05 eV on a centre and 1 point on a share nine times in ten, but another choice of orbitals often changes a share by 10 to 60% of itself, and typically moves a centre by 0.1 eV, or by 0.3 for an early metal's d and 0.7 for a metal's p."}, "notes": ["Our DFT code projects the states on free atoms' orbitals, made orthogonal by Löwdin's method, and our own script averages over energy, so counts and shares are approximate.", "A shell's centre is the mean energy of the middle 80% of its filled states, over all its element's atoms, and its marks are the means around their 10% and 90% points. Its count includes its share of the bonds, so a formally empty shell has one too.", "Energies are from the valence-band top, and states are counted down to −17 eV. A shell may have gaps between its marks, so its centre is a mean and needn't be a level. Weight in a distant band can pull a mark far out, and the centre too.", "The shares of the highest filled and the lowest empty state are means over any states that are degenerate with them. Those within 0.3 eV can differ, since a flatter band nearby can outweigh that state."], "caution": "Some of these results are doubtful; see the notes after them.", "structure": {"cell": {"a": 5.183, "c": 10.233}, "sites": [["K", "4f", "1/3", "2/3", 0.5853], ["Na", "2b", 0, 0, 0.25], ["P", "2c", "1/3", "2/3", 0.25]], "relaxed_in": "r²SCAN+rVV10", "starting_structure": "a calculated one, made by putting other elements into a structure from the Materials Project or the Crystallography Open Database and relaxing it with the learned potential PET-OMat"}, "values": {"filled_shells": {"K 3p": {"electrons_per_atom": 6.0, "centre_eV": -14.64, "lower_mark_eV": -14.9, "upper_mark_eV": -14.4}, "P 3p": {"electrons_per_atom": 4.8, "centre_eV": -0.49, "lower_mark_eV": -1.2, "upper_mark_eV": -0.2}}, "shares_within_0.3_eV_of_the_valence_band_top_percent": {"P 3p": 92, "the rest": 8}, "shares_within_0.3_eV_of_the_conduction_band_bottom_percent": {"P 3p": 11, "the rest": 89}, "shares_of_the_highest_filled_state_percent": {"P 3p": 95, "the rest": 5}, "shares_of_the_lowest_empty_state_percent": {"the rest": 100}}, "ground_state": {"method": "r²SCAN+rVV10", "program": "our DFT code", "energy_above_hull_meV_per_atom": 0, "magnetic_order": "none"}, "notes_on_the_results": {"notes": ["The highest energy at which K 3p holds most of the states is −14.32 eV, and the next band begins 6.10 eV above that.", "The rest of the states lies in shells that aren't named, such as most elements' outer s, or in no orbital, as between the atoms. At the conduction-band bottom it is so large that the named shells are a poor description. Most metals' empty p shells aren't projected on, so their neighbours' counts and shares take in part of that weight.", "The remaining notes are on the crystal's structure and ground state.", "At its size, the gap in r²SCAN+rVV10 is typically 20 to 40% too narrow, by our tests, and can be under half the real one."]}, "run_times": {"this_property": ["Our DFT code, r²SCAN+rVV10 single point with density of states (8 atoms, 147 k-points, 1,014-point k-mesh for the density of states): 11 s on 16 vCPUs (Intel Xeon)."]}}